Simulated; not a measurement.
{"subject": "A step of wet etching: the Si–N bond of SiH(OH)₂–NHSiH₃, attacked in water by two HF, with 3 further water molecules", "context": "The cluster is a free molecule that stands for one site of silicon nitride, with no lattice to hold it. The etchant is met in concentrated HF. Clusters and etchants are crossed systematically, so this needn't be a workable etch, and one step's rate isn't a film's etch rate.", "cluster_smiles": "O[SiH:1](O)[NH:2][SiH3]", "etchant_smiles": "[FH:3].F", "numbered_atoms": "1 is the centre, 2 leaves it, and 3 or an atom like it attacks. Protons on N, O, S and halogens are free to move, so the names are of the starting forms.", "total_charge": 0, "method": {"search": "A learned potential (OrbMol-v2), with a correction for the solvent that we fitted to DFT, searched at random for the complexes, intermediates and saddles, with protons passing directly or by way of the other molecules. It kept only paths on which the named etchant breaks the named bond, though a water may bind the centre too, and which leave the cluster's other bonds whole. So an attack by another of the molecules, on another bond or on a capping group may be faster. Most of that search ran on a quicker network that we taught to copy the potential, which then refined the lowest. All structures are closed shells, so no path by way of radicals, or of the solid's own electrons and holes, was searched.", "structures_and_vibrations": "B3LYP-D4 in PySCF, in a C-PCM continuum of water with SMD's radii (but at least 2 Å for metals), then converged the lowest candidates, followed each saddle downhill to both its ends by relaxations in short steps, and gave the vibrations, by differences of its forces. Its basis is def2-SVP on H to F, and def2-TZVP on heavier atoms without the main groups' f functions, with diffuse functions on N, chalcogens and halogens. Every structure, vibration and energy here is from DFT or beyond. ", "energies": "Final energies are single points by PySCF, in the def2-TZVPD basis with density fitting, in SMD's continuum of water at 25 °C, with SMD18's radii for Br and I and at least 2 Å for each metal. Elements past Kr have def2's scalar-relativistic core potentials, and there is no other relativity, no spin–orbit coupling and no counterpoise correction. The second continuum is C-PCM, with 1.2 times the van der Waals radii (1.32 Å for H, and at least 2.4 Å for metals) and no surface tensions. The values in a vacuum are on the same structures. There most ions with two or more negative charges don't bind their last electrons, which only the basis holds in. CCSD(T) is a composite estimate of its basis limit in a vacuum, with ωB97M-V's solvation energy added: Hartree–Fock in quadruple zeta, MP2's correlation extrapolated from triple and quadruple zeta (both by PySCF), and Psi4's DLPNO-CCSD(T) less its local MP2 in triple zeta, with its normal cut-offs, but for a tight one on pairs and looser ones on triples. The bases are jun-cc-pV(n+d)Z for H, B to F and Al to Cl, cc-pwCVnZ for the d block, and aug-cc-pwCVnZ less its highest diffuse shell for the heavier p block, with core potentials from Cu on. The d block's outer cores and the heavier p block's d shells are correlated, and other cores are frozen. On 14 small reactions of ours, the local approximation was 0.014 eV (0.6% of their mean size) from canonical CCSD(T) on average, and at most 0.04 eV (3%), and bound every complex a little too weakly.", "charges_and_bond_orders": "Charges, Wiberg's bond orders (both in intrinsic atomic orbitals) and frontier levels are ωB97M-V's in SMD. Atoms are numbered by their lines in that point's own structure, and angles are in degrees.", "free_energies": "A free energy adds to each method's energy the zero-point and thermal terms of a rigid rotor and harmonic oscillator, with Grimme's free-rotor entropy for soft modes, at 1 mol/L. Each state is the lowest arrangement that was found for it, with no symmetry number or entropy of conformers, so values are for one bond. Changes of conformer and of hydrogen bonds, the moves of protons away from an intermediate's centre or within the reactants' and products' complexes, and a metal's uptake of water are all taken to be fast.", "barriers_and_rates": "The barrier is the largest rise in free energy along the path, from the separate reactants, their complex, or any intermediate that is reached before that rise's top. B3LYP-D4, with estimated thermal terms, judges which minima off the path are so reached. But where such a minimum seemed deep enough to raise the barrier, and its way in lay within about 30 kJ/mol of that top, ωB97M-V at 25 °C settles it for all methods. Every method's barrier is along the path that is lowest by ωB97M-V, which needn't be its own lowest. Rates are Eyring's, with no tunnelling or recrossing. The continuum is that of pure water at 25 °C at every temperature, which is a rough stand-in for a hot or concentrated bath, and its own entropy is counted in the energy. Bringing molecules together costs a gas's entropy here, so a barrier from the separate reactants probably grows too fast with temperature, by roughly 15 kJ/mol in 100 K, and these rates give no reliable activation energy."}, "known_errors": "These calculations missed their check against measurements, in every method. On 31 measured rates of molecules in water, ωB97M-V's barriers are 13 kJ/mol (17%) off on average, which is over a hundredfold in rate. It orders 49 of 53 clearly different pairs of molecules' rates rightly, but its differences are about as far off as the measured ones are large. Against 19 etch rates of Si, Ge and their compounds, each taken as one site's barrier, it's 27 kJ/mol (30%) off, and orders only 16 of 21 clear pairs rightly, so it doesn't predict selectivities. Its 22 activation energies are 30 kJ/mol (51%) too low on average. No molecule tested an oxidation, fluoride's attack on Si, or any bond of Si or Ge but Si–O, and nothing tested HfO₂, ZrO₂, a low-k film or any III–V compound but AlN. For Si–N bonds, ωB97M-V's barriers are 38 kJ/mol (40%) too low on average against six etch rates of silicon nitride, and they wrongly make it faster than silica in dilute HF. In our own tests, three new searches in place of the one, with an earlier and less thorough way of following them up, moved 102 barriers by 4 kJ/mol (6%) on average, 13 of them by over 10, and by at most 26. Converging and vibrating the structures again in a triple-zeta basis on every atom moved 21 smaller cases' barriers by 1.2 kJ/mol (1.4%) on average, and by at most 4. The forces leave out the grid's response. Adding it, on a finer grid, moved 34 structures' free energies by 0.3 kJ/mol on average (0.4% of a typical barrier), and by at most 3.", "separate_reactants": {"about": "The zero of every level is the cluster alone at 1 mol/L, and the etchant together with its waters at 1 mol/L, each in the continuum. That leaves out the coming together of HF and HF from a dilute bath, whose free energy is +4 kJ/mol by ωB97M-V at 1 mol/L, from three waters round each.", "cluster": {"centre": "Si2", "centre's_charge": 1.65, "centre's_neighbours": [{"atoms": "Si2–N4", "group": "NH(Si), which leaves", "length_ang": 1.708, "bond_order": 0.79, "charge": -1.21, "hydrogen_bonds_accepted": 0}, {"atoms": "Si2–O1", "group": "OH", "length_ang": 1.649, "bond_order": 0.76, "charge": -0.91, "hydrogen_bonds_accepted": 0, "angle_from_the_leaving_atom": 112}, {"atoms": "Si2–O3", "group": "OH", "length_ang": 1.65, "bond_order": 0.73, "charge": -0.92, "hydrogen_bonds_accepted": 0, "angle_from_the_leaving_atom": 103}, {"atoms": "Si2–H7", "group": "H", "length_ang": 1.475, "bond_order": 0.84, "charge": -0.22, "angle_from_the_leaving_atom": 116}], "highest_filled_eV": -9.888, "lowest_empty_eV": 0.871}, "etchant_with_its_waters": {"molecules": "2 HF + 3 H₂O", "highest_filled_eV": -11.835}}, "mechanism": "associative: the centre takes a new group, and the bond breaks afterwards", "lowest_path_found": [{"point": "the reactants' complex", "molecules": "Si₂H₈NO₂⁺ + HF₂⁻ + 3 H₂O", "free_energy_at_25_C_kJ_per_mol": {"ωB97M-V": 27.0, "PBE0-D3(BJ)": 20.6, "r²SCAN-D4": 19.5, "LC-ωPBE-D3(BJ)": 25.8, "CCSD(T)": 31.9, "ωB97M-V in C-PCM": 28.0}, "energy_without_thermal_terms_by_ωB97M-V_kJ_per_mol": -43.2, "centre": "Si2", "centre's_charge": 1.64, "centre's_neighbours": [{"atoms": "Si2–N4", "group": "NH₂(Si), which leaves", "length_ang": 1.842, "bond_order": 0.55, "charge": -0.98, "hydrogen_bonds_accepted": 0}, {"atoms": "Si2–O1", "group": "OH", "length_ang": 1.613, "bond_order": 0.85, "charge": -0.92, "hydrogen_bonds_accepted": 0, "angle_from_the_leaving_atom": 107}, {"atoms": "Si2–O3", "group": "OH", "length_ang": 1.613, "bond_order": 0.83, "charge": -0.93, "hydrogen_bonds_accepted": 0, "angle_from_the_leaving_atom": 105}, {"atoms": "Si2–H12", "group": "H", "length_ang": 1.465, "bond_order": 0.88, "charge": -0.17, "angle_from_the_leaving_atom": 106}]}, {"point": "saddle 1", "what": "Between the two ends of its descents, Si2–F6 forms.", "unstable_mode_per_cm": "86i", "that_mode_mostly_changes": ["Si2–F6"], "free_energy_at_25_C_kJ_per_mol": {"ωB97M-V": 46.0, "PBE0-D3(BJ)": 47.2, "r²SCAN-D4": 42.2, "LC-ωPBE-D3(BJ)": 48.1, "CCSD(T)": 53.5, "ωB97M-V in C-PCM": 48.3}, "energy_without_thermal_terms_by_ωB97M-V_kJ_per_mol": -22.2, "centre": "Si2", "centre's_charge": 1.62, "centre's_neighbours": [{"atoms": "Si2–N4", "group": "NH₂(Si), which leaves", "length_ang": 1.855, "bond_order": 0.54, "charge": -0.96, "hydrogen_bonds_accepted": 0}, {"atoms": "Si2–O1", "group": "OH", "length_ang": 1.614, "bond_order": 0.82, "charge": -0.93, "hydrogen_bonds_accepted": 0, "angle_from_the_leaving_atom": 101}, {"atoms": "Si2–O3", "group": "OH", "length_ang": 1.645, "bond_order": 0.76, "charge": -0.88, "hydrogen_bonds_accepted": 1, "angle_from_the_leaving_atom": 98}, {"atoms": "Si2–F6", "group": "F", "length_ang": 2.522, "bond_order": 0.12, "charge": -0.63, "hydrogen_bonds_accepted": 1, "angle_from_the_leaving_atom": 172}, {"atoms": "Si2–H12", "group": "H", "length_ang": 1.462, "bond_order": 0.86, "charge": -0.18, "angle_from_the_leaving_atom": 102}]}, {"point": "intermediate 1", "what": "an adduct", "molecules": "Si₂H₈NO₂F + HF + 3 H₂O", "free_energy_at_25_C_kJ_per_mol": {"ωB97M-V": -13.9, "PBE0-D3(BJ)": -10.0, "r²SCAN-D4": -18.2, "LC-ωPBE-D3(BJ)": -10.4, "CCSD(T)": -9.4, "ωB97M-V in C-PCM": -10.1}, "energy_without_thermal_terms_by_ωB97M-V_kJ_per_mol": -92.0, "centre": "Si2", "centre's_charge": 1.65, "centre's_neighbours": [{"atoms": "Si2–N4", "group": "NH₂(Si), which leaves", "length_ang": 2.074, "bond_order": 0.37, "charge": -0.95, "hydrogen_bonds_accepted": 0}, {"atoms": "Si2–O1", "group": "OH", "length_ang": 1.685, "bond_order": 0.67, "charge": -0.88, "hydrogen_bonds_accepted": 1, "angle_from_the_leaving_atom": 84}, {"atoms": "Si2–O3", "group": "OH", "length_ang": 1.658, "bond_order": 0.74, "charge": -0.9, "hydrogen_bonds_accepted": 1, "angle_from_the_leaving_atom": 91}, {"atoms": "Si2–F6", "group": "F", "length_ang": 1.693, "bond_order": 0.52, "charge": -0.65, "hydrogen_bonds_accepted": 0, "angle_from_the_leaving_atom": 176}, {"atoms": "Si2–H12", "group": "H", "length_ang": 1.474, "bond_order": 0.82, "charge": -0.23, "angle_from_the_leaving_atom": 85}]}, {"point": "saddle 2", "what": "Between the two ends of its descents, Si2–N4 breaks.", "unstable_mode_per_cm": "74i", "that_mode_mostly_changes": ["Si2–N4"], "free_energy_at_25_C_kJ_per_mol": {"ωB97M-V": -14.8, "PBE0-D3(BJ)": -8.9, "r²SCAN-D4": -15.2, "LC-ωPBE-D3(BJ)": -8.1, "CCSD(T)": -11.9, "ωB97M-V in C-PCM": -16.6}, "energy_without_thermal_terms_by_ωB97M-V_kJ_per_mol": -69.0, "note": "By ωB97M-V, with the thermal terms, it lies under a neighbouring minimum, and so is no barrier from that side.", "centre": "Si2", "centre's_charge": 1.73, "centre's_neighbours": [{"atoms": "Si2–N4", "group": "NH₂(Si), which leaves", "length_ang": 2.994, "bond_order": 0.06, "charge": -1.02, "hydrogen_bonds_accepted": 0}, {"atoms": "Si2–O1", "group": "OH", "length_ang": 1.635, "bond_order": 0.77, "charge": -0.91, "hydrogen_bonds_accepted": 0, "angle_from_the_leaving_atom": 79}, {"atoms": "Si2–O3", "group": "OH", "length_ang": 1.627, "bond_order": 0.77, "charge": -0.91, "hydrogen_bonds_accepted": 1, "angle_from_the_leaving_atom": 80}, {"atoms": "Si2–F6", "group": "F", "length_ang": 1.633, "bond_order": 0.6, "charge": -0.6, "hydrogen_bonds_accepted": 0, "angle_from_the_leaving_atom": 175}, {"atoms": "Si2–H12", "group": "H", "length_ang": 1.459, "bond_order": 0.86, "charge": -0.2, "angle_from_the_leaving_atom": 69}]}, {"point": "the products' complex", "molecules": "SiH₃O₂F + SiH₆N⁺ + F⁻ + 3 H₂O", "free_energy_at_25_C_kJ_per_mol": {"ωB97M-V": -47.5, "PBE0-D3(BJ)": -48.7, "r²SCAN-D4": -55.1, "LC-ωPBE-D3(BJ)": -45.0, "CCSD(T)": -46.0, "ωB97M-V in C-PCM": -46.6}, "energy_without_thermal_terms_by_ωB97M-V_kJ_per_mol": -116.7, "centre": "Si2", "centre's_charge": 1.72, "centre's_neighbours": [{"atoms": "Si2–N4", "group": "NH₃(Si), which leaves", "length_ang": 4.195, "bond_order": 0, "charge": -0.81, "hydrogen_bonds_accepted": 0}, {"atoms": "Si2–O1", "group": "OH", "length_ang": 1.616, "bond_order": 0.83, "charge": -0.96, "hydrogen_bonds_accepted": 0}, {"atoms": "Si2–O3", "group": "OH", "length_ang": 1.623, "bond_order": 0.81, "charge": -0.94, "hydrogen_bonds_accepted": 0}, {"atoms": "Si2–F6", "group": "F", "length_ang": 1.63, "bond_order": 0.59, "charge": -0.6, "hydrogen_bonds_accepted": 0}, {"atoms": "Si2–H12", "group": "H", "length_ang": 1.466, "bond_order": 0.86, "charge": -0.21}]}], "barrier": {"at_25_C_kJ_per_mol": {"ωB97M-V": 46.0, "PBE0-D3(BJ)": 47.2, "r²SCAN-D4": 42.2, "LC-ωPBE-D3(BJ)": 48.1, "CCSD(T)": 53.5, "ωB97M-V in C-PCM": 48.3}, "range_over_the_methods_kJ_per_mol": 11.3, "that_range_as_percent_of_ωB97M-V's_barrier": 25, "by_ωB97M-V_it_runs": "from the separate reactants to saddle 1", "its_parts_by_ωB97M-V_kJ_per_mol": {"energy_in_a_vacuum": 20.8, "the_continuum": -43.1, "zero_point_energy": 13.4, "thermal_enthalpy": -1.8, "minus_T_times_entropy": 56.7}, "the_same_rise_by_the_structures'_B3LYP-D4_kJ_per_mol": 42.1}, "rates": [{"celsius": 25, "barrier_by_ωB97M-V_kJ_per_mol": 46.0, "log10_of_the_rate_per_second_with_1_mol_per_L_of_etchant_with_its_parts_together": {"ωB97M-V": 4.7, "PBE0-D3(BJ)": 4.5, "r²SCAN-D4": 5.4, "LC-ωPBE-D3(BJ)": 4.4, "CCSD(T)": 3.4, "ωB97M-V in C-PCM": 4.3}}, {"celsius": 80, "barrier_by_ωB97M-V_kJ_per_mol": 56.6, "log10_of_the_rate_per_second_with_1_mol_per_L_of_etchant_with_its_parts_together": {"ωB97M-V": 4.5, "PBE0-D3(BJ)": 4.3, "r²SCAN-D4": 5.0, "LC-ωPBE-D3(BJ)": 4.2, "CCSD(T)": 3.4, "ωB97M-V in C-PCM": 4.1}}], "net_reaction": {"about": "That bond's reaction with the neutral reagent, between separate molecules in the continuum with no explicit water, each at 1 mol/L but for water, which is pure. Against eight measured equilibria, ωB97M-V's net reactions are 28 kJ/mol (109%) too favourable for the four in which HF replaces a borate's OH, and 6 (47%) off on average for the rest. Against the NBS tables (Wagman et al., J. Phys. Chem. Ref. Data 11, Suppl. 2, 1982), ωB97M-V in SMD hydrates a lone HF 14 kJ/mol (43%) too weakly, and a water 4 kJ/mol (16%) too strongly, which by itself makes the side with HF too high.", "smiles": "F + O[SiH](O)N[SiH3] >> N[SiH3] + O[SiH](O)F", "free_energy_at_25_C_kJ_per_mol": {"ωB97M-V": -73.5, "PBE0-D3(BJ)": -69.2, "r²SCAN-D4": -76.9, "LC-ωPBE-D3(BJ)": -69.1, "CCSD(T)": -72.3, "ωB97M-V in C-PCM": -74.9}, "energy_without_thermal_terms_by_ωB97M-V_kJ_per_mol": -65.8}, "other_saddles_or_held_points": {"about": "These are the structures' own B3LYP-D4 energies, with no thermal terms, above the reactants' complex. None is on the paths above.", "list": [{"between": ["intermediate 1", "an adduct"], "is_a_saddle": true, "energy_kJ_per_mol": 34.0, "changing_bonds_ang": ["N–H 1.36", "O–H 1.17"]}, {"between": ["the reactants' complex", "an adduct"], "is_a_saddle": true, "energy_kJ_per_mol": 54.2, "changing_bonds_ang": ["Si–F 2.22", "F–H 1.21", "O–H 1.15"]}]}, "starts_in_the_search": 9054, "series": ["Si(OH)₂R–NHSiH₃, in which what changes is the group R on the centre", "SiH(OH)₂–NHSiH₃ with each etchant"], "structures_ang": {"the separate cluster": ["O 0.982 -0.563 -2.240", "Si -0.048 -0.750 -0.965", "O -1.412 0.172 -1.075", "N 0.648 -0.229 0.505", "Si -0.038 0.747 1.766", "H 1.426 0.293 -2.352", "H -0.391 -2.183 -1.034", "H -2.083 -0.057 -1.736", "H 1.610 -0.528 0.670", "H -1.376 0.244 2.165", "H -0.198 2.170 1.367", "H 0.881 0.684 2.928"], "the reactants' complex": ["O -0.799 2.191 -0.129", "Si 0.618 1.788 0.528", "O 0.623 0.774 1.781", "N 1.590 0.931 -0.782", "Si 3.144 0.106 -0.276", "F -0.512 -1.498 1.844", "F 0.133 -2.899 0.105", "O -3.047 -0.952 1.246", "O -0.078 -0.966 -1.849", "O -2.406 0.307 -1.036", "H -1.443 1.513 -0.493", "H 1.364 3.001 0.872", "H 0.171 -0.127 1.794", "H 1.781 1.599 -1.545", "H 3.908 -0.131 -1.515", "H 3.835 1.037 0.638", "H 2.739 -1.143 0.389", "H -0.146 -2.289 0.896", "H 0.000 -1.728 -1.237", "H -3.402 -0.346 1.914", "H -2.129 -1.161 1.548", "H -0.970 -0.590 -1.667", "H 0.954 0.193 -1.234", "H -2.749 -0.152 -0.220", "H -3.180 0.543 -1.571"], "saddle 1": ["O -0.262 1.378 -0.491", "Si -0.984 -0.008 -0.897", "O -0.052 -1.350 -1.088", "N -1.787 -0.467 0.711", "Si -2.744 0.839 1.561", "F 0.099 0.253 -3.160", "F 2.229 1.090 -3.151", "O 2.216 -1.181 0.594", "O 2.358 1.412 -0.480", "O 0.242 -1.132 2.528", "H -2.379 -1.301 0.572", "H -2.131 0.136 -1.793", "H 0.325 -1.389 -1.986", "H -1.030 -0.778 1.384", "H -1.762 1.652 2.297", "H -3.687 0.145 2.459", "H -3.440 1.607 0.510", "H 1.195 0.691 -3.170", "H 2.472 1.298 -1.452", "H 1.537 -1.445 -0.063", "H 2.896 -1.873 0.567", "H 2.512 0.521 -0.097", "H 1.047 -1.153 1.960", "H 0.383 -0.393 3.141", "H 0.745 1.448 -0.457"], "intermediate 1": ["O 1.560 0.337 0.964", "Si 1.173 1.130 -0.471", "O 0.557 0.224 -1.716", "N -0.706 1.297 0.390", "Si -0.711 2.030 2.030", "F 2.753 1.041 -1.075", "F -1.922 -1.582 0.651", "O 0.361 -2.145 0.964", "O -1.988 -0.685 -1.945", "O 1.214 -2.483 -1.569", "H 2.507 0.164 1.077", "H 1.143 2.603 -0.529", "H 1.103 -1.521 -1.753", "H -1.278 1.850 -0.258", "H -0.554 0.939 3.010", "H -2.004 2.724 2.230", "H 0.398 3.002 2.104", "H -0.407 0.003 -1.776", "H -2.693 -0.025 -2.036", "H 0.807 -1.277 1.130", "H 0.706 -2.412 0.066", "H -2.118 -1.074 -1.054", "H 2.163 -2.655 -1.673", "H -0.896 -1.859 0.804", "H -1.167 0.376 0.435"], "saddle 2": ["O 1.723 2.264 -0.498", "Si 1.702 1.664 1.023", "O 1.291 0.095 1.154", "N -1.226 1.846 0.426", "Si -1.460 1.378 -1.222", "F 3.273 1.644 1.468", "F -2.127 -2.295 0.035", "O -0.451 -2.775 -1.611", "O -1.036 -0.800 2.014", "O 1.858 -1.714 -0.844", "H 2.444 2.011 -1.095", "H 1.041 2.578 1.949", "H 1.700 -1.078 -0.107", "H -1.510 1.193 1.157", "H -1.109 2.538 -2.076", "H -2.854 0.970 -1.563", "H -0.584 0.228 -1.543", "H 0.390 -0.210 1.473", "H -0.920 -1.363 2.794", "H -0.678 -2.347 -2.453", "H 0.426 -2.375 -1.330", "H -1.452 -1.375 1.333", "H 2.465 -2.379 -0.483", "H -1.408 -2.491 -0.686", "H -1.502 2.793 0.685"], "the products' complex": ["O -1.668 2.349 0.355", "Si -0.337 2.915 -0.364", "O -0.076 2.406 -1.883", "N 0.758 -0.593 1.660", "Si 0.850 -2.323 2.204", "F 0.943 2.463 0.539", "F -1.757 -0.028 1.145", "O -0.021 -0.210 -2.410", "O -1.970 -1.420 -1.033", "O 2.154 -0.478 -0.762", "H 1.299 -0.452 0.767", "H -0.361 4.381 -0.376", "H -0.080 1.435 -2.114", "H 1.132 0.072 2.349", "H 2.275 -2.625 2.438", "H 0.281 -3.112 1.096", "H 0.047 -2.421 3.437", "H -2.856 -1.281 -1.400", "H -0.254 -0.312 1.465", "H -0.014 -0.496 -3.336", "H -1.727 1.386 0.678", "H -1.951 -0.896 -0.183", "H -0.780 -0.688 -1.969", "H 2.689 0.323 -0.873", "H 1.427 -0.394 -1.426"]}, "run_times": ["search by a learned potential (OrbMol-v2) plus a model of solvation (25 atoms): 562 s on 32 vCPUs (Intel Xeon).", "convergence of saddles, with the descents to their ends, by B3LYP-D4 in C-PCM water, in PySCF, 4 runs (25 atoms): 624 to 962 s each on 8 vCPUs (AMD EPYC).", "relaxation of the lowest candidates by B3LYP-D4 in C-PCM water, in PySCF, 3 runs (25 atoms): 307 to 394 s each on 8 vCPUs (AMD EPYC, Intel Xeon).", "vibrations by B3LYP-D4 in C-PCM water, in PySCF, 5 runs (25 atoms): 398 to 854 s each on 16 vCPUs (AMD EPYC, Intel Xeon).", "def2-TZVPD single points in PySCF, in four functionals in SMD water, and in ωB97M-V also in C-PCM and a vacuum, 12 runs (2 to 25 atoms): 11 to 994 s each on 4 vCPUs (AMD EPYC, Intel Xeon).", "search by a learned potential (OrbMol-v2) plus a model of solvation, 2 runs (12 to 13 atoms): 86 to 159 s each on 16 vCPUs (AMD EPYC).", "relaxation of the lowest candidates by B3LYP-D4 in C-PCM water, in PySCF, 5 runs (2 to 13 atoms): 12 to 132 s each on 4 vCPUs (AMD EPYC).", "vibrations by B3LYP-D4 in C-PCM water, in PySCF, 5 runs (2 to 13 atoms): 7 to 187 s each on 4 vCPUs (AMD EPYC).", "search by a learned potential (OrbMol-v2) plus a model of solvation, 3 runs (2 to 7 atoms): 11 to 138 s each on 4 vCPUs (AMD EPYC)."]}